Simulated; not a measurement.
{"formula": "Pt9Al2Sn", "space_group": "P4/mmm", "property": "relaxed structure and formation energy", "method": {"name": "r²SCAN", "program": "our DFT code", "known_error": "On alloys and other crystals with few anions or none in our tests, it missed measured formation enthalpies by 0.05 eV per atom and volumes by 1.5% on average. Its competing phases and elements may have used any of our builds. Put on one zero, their energies agreed within 0.13 meV per atom in nine of ten, but about one magnetic run in fifty ended in another state."}, "notes": ["A learned potential took the relaxation's first steps, and DFT finished it. No distortion of lower symmetry was looked for, except any that an order of spins or orbitals brings, so the crystal may be unstable against one.", "The values with spin–orbit coupling rest on a further run, with no atom moved. All the others leave it out. In our tests on six compounds, our DFT code and VASP differed by 0.01 eV per atom on average in the coupling's effect on the formation energy.", "The hull is built from a list of measured and predicted phases of these elements, in the same method. Most of those were relaxed by a learned potential and then loosely by DFT, which in a few left the potential's cell as it was.", "In our tests the cohesive energies of 22 transition metals missed by 0.4 eV per atom on average, and a compound carries its elements' errors in proportion.", "The states at the Fermi level are averaged over about 0.1 eV.", "A label such as Pt1 counts that element's sites, in the structure's order.", "The formation energy is relative to fcc Pt, fcc Al and grey Sn.", "Our list of phases has no other structure of this formula, so none was compared.", "r²SCAN puts grey tin, the reference for Sn, about 0.1 eV per atom too far below white tin, the metal (against the real difference in Mehl et al., arXiv:2010.07168). So a metal's formation energy can be about 0.1 eV too high for each Sn atom, as our fit to measured intermetallics also finds, with a wide scatter. That changes its energy above the hull only where elemental Sn is a competing phase."], "values": {"formation_energy_eV_per_atom": -0.616, "energy_above_hull_meV_per_atom": 7, "cohesive_energy_eV_per_atom": 5.75, "band_gap_eV": 0.0, "states_at_fermi_level_per_eV_per_atom": 0.54, "unenhanced_sommerfeld_coefficient_mJ_per_K2_per_mol_of_atoms": 1.27, "density_g_per_cm3": 17.51, "volume_Å3_per_atom": 15.24, "magnetic_order": "none", "formation_energy_with_spin_orbit_eV_per_atom": -0.587, "band_gap_with_spin_orbit_eV": 0.0, "states_at_fermi_level_with_spin_orbit_per_eV_per_atom": 0.41, "dimensions_of_bonding": 3, "is_polar": false, "nearest_neighbours_Å": {"Pt–Al": 2.74, "Pt–Pt": 2.74, "Pt–Sn": 2.78}, "neighbours": {"Pt1": "4 Sn at 2.78 Å and 8 Pt at 2.87 Å [cuboctahedron]", "Pt2": "4 Al at 2.74 Å and 8 Pt (4 at 2.75 and 4 at 2.78 Å) [cuboctahedron]", "Pt3": "8 Pt (4 at 2.74 and 4 at 2.75 Å) and 4 Al at 2.78 Å [cuboctahedron]", "Pt4": "8 Pt (2 at 2.74, 4 at 2.78 and 2 at 2.87 Å), 2 Al at 2.74 Å and 2 Sn at 2.87 Å [cuboctahedron]", "Al": "12 Pt (8 at 2.74 and 4 at 2.78 Å) [cuboctahedron]", "Sn": "12 Pt (4 at 2.78 and 8 at 2.87 Å) [cuboctahedron]"}, "shortest_distances_of_other_pairs_Å": {"Al–Al": 3.83, "Sn–Sn": 3.93, "Al–Sn": 4.0}, "lowest_mixture_of_other_formulas": [{"formula": "Pt3Al", "space_group": "P4/mbm", "share_of_atoms": 0.5, "formation_energy_eV_per_atom": -0.736, "structure_is_from": "the Materials Project"}, {"formula": "Pt9AlSn2", "space_group": "P4/mmm", "share_of_atoms": 0.5, "formation_energy_eV_per_atom": -0.508, "structure_is_from": "Alexandria"}], "energy_above_that_mixture_meV_per_atom": 7}, "structure": {"cell": {"a": 3.933, "c": 11.826}, "sites": [["Pt", "1a", 0, 0, 0], ["Pt", "2e", 0, 0.5, 0.5], ["Pt", "2g", 0, 0, 0.338], ["Pt", "4i", 0, 0.5, 0.1771], ["Al", "2h", 0.5, 0.5, 0.3382], ["Sn", "1c", 0.5, 0.5, 0]], "relaxed_in": "r²SCAN", "before_relaxation": {"source": "a calculated one from the Alexandria database", "space_group": "P4/mmm", "cell": {"a": 3.969, "c": 11.899}, "sites": [["Pt", "1a", 0, 0, 0], ["Pt", "2e", 0, 0.5, 0.5], ["Pt", "2g", 0, 0, 0.3382], ["Pt", "4i", 0, 0.5, 0.1776], ["Al", "2h", 0.5, 0.5, 0.3382], ["Sn", "1c", 0.5, 0.5, 0]]}}, "notes_on_the_results": {"notes": ["The relaxed crystal is itself among the listed phases, one from Alexandria.", "No lower state came from starting with parallel spins."]}, "run_times": {"relaxation_and_ground_state": ["The learned potential PET-MAD, first guess at the structure, which DFT may not use (12 atoms): 18 s on 4 vCPUs (AMD EPYC).", "Our DFT code, r²SCAN single point, 5 runs (12 atoms): from 16 s (243 k-points, light settings) to 25 s (486 k-points) on 4 vCPUs (Intel Xeon), summing to 1.8 min.", "Our DFT code, r²SCAN relaxation (12 atoms, 196 k-points, 5 steps): 6 s on 16 vCPUs (AMD EPYC).", "Our DFT code, r²SCAN single point with band energies (12 atoms, 256 k-points, bands at 126 k-points): 19 s on 16 vCPUs (Intel Xeon).", "Our DFT code, r²SCAN single point with density of states (12 atoms, 128 k-points, 1,024-point k-mesh for the density of states): 8 s on 16 vCPUs (Intel Xeon).", "Our DFT code, r²SCAN+SOC single point with density of states (12 atoms, 128 k-points, 1,024-point k-mesh for the density of states): 39 s on 16 vCPUs (Intel Xeon).", "Together these used 27 vCPU-minutes."]}}